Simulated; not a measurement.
{"formula": "AlTaO4", "space_group": "Cmmm", "property": "Bader charges", "method": {"name": "r²SCAN, with Bader's analysis of the density", "program": "our DFT code", "known_error": "In our tests on over 100 crystals, our DFT code's and VASP's mean charges of an element differed by 0.01 e in the median, and by about 0.3 e at most, in perchlorates, where our DFT code's match a calculation with all the electrons."}, "notes": ["Sites are numbered by element in the order of the structure's list, and are given only where an element's atoms differ by 0.05 e or more.", "A Bader charge is not an oxidation state: in a salt it's usually smaller, and in an alloy it also counts how the atoms share the space.", "Our own script averages the atoms' charges, and gives any maximum of the density on a bond between two like atoms of a non-metal or metalloid to those atoms.", "The values leave out spin–orbit coupling.", "The remaining notes are on the crystal's structure and ground state.", "The gap in r²SCAN is typically 20 to 30% too narrow, by our tests."], "structure": {"cell": {"a": 6.38, "b": 6.497, "c": 2.987}, "sites": [["Al", "2a", 0, 0, 0], ["Ta", "2c", 0.5, 0, 0.5], ["O", "4h", 0.1917, 0, 0.5], ["O", "4i", 0, 0.2987, 0]], "relaxed_in": "r²SCAN", "starting_structure": "a calculated one from the Alexandria database"}, "values": {"mean_charges_e": {"Al": 2.6, "Ta": 3.05, "O": -1.41}, "charges_of_unlike_sites_e": {"O1": -1.48, "O2": -1.34}, "mean_basin_volumes_Å3": {"Al": 3.4, "Ta": 8.8, "O": 12.4}}, "ground_state": {"method": "r²SCAN", "program": "our DFT code", "energy_above_hull_meV_per_atom": 57, "magnetic_order": "none"}, "notes_on_the_results": {"notes": ["The remaining notes are on the crystal's structure and ground state.", "The crystal lies 57 meV per atom above another structure of this formula, a measured one (COD 9004254) in space group Pbcn."]}, "run_times": {"this_property": ["Our DFT code, r²SCAN single point with Bader charges (6 atoms, 576 k-points): 8 s on 4 vCPUs (AMD EPYC)."]}}